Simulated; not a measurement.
{"formula": "FrFeI3", "space_group": "C2/c", "property": "magnetic ordering temperature, exchange couplings and magnons", "method": {"name": "r²SCAN+U+rVV10 (U = 2.5 eV on Fe) fit to collinear orders' energies, with a classical Monte Carlo", "program": "The DFT code and UppASD 6.0.2", "known_error": "On oxides and fluorides with a U it was mostly too low, and came within a quarter of the measured ordering temperature for 7 of 9 in our first test but only 1 of 11 in a second, where it gave 0.1 to 2 times the measured one, and it was far too high for a ferromagnetic iodide."}, "notes": ["These values belong to the calculated collinear order, which may well not be the real one, and another order would have others.", "The couplings are from the energies of collinear orders, with the relaxed crystal held. 11 runs were made, in cells of up to 40 atoms. The k-meshes have 8 to 18 points.", "The Curie–Weiss temperature is much rougher than an ordering temperature, and can have the wrong sign where couplings compete.", "With the same couplings, quantum spins S would have mean-field and Curie–Weiss temperatures (S + 1)/S times as large as these classical ones.", "With a U the couplings and magnons may still be too strong. Classical spins order too low, which can hide that in the temperature.", "The values leave out spin–orbit coupling.", "The remaining notes are on the crystal's structure and ground state.", "Nearly all the compounds of Fr from which the hull is built are copies of like elements' compounds, so a missing competing phase is likelier than usual.", "In our tests on five chlorides and bromides, the gap in r²SCAN with a U was up to 1.5 eV too narrow.", "With spin–orbit coupling a gap in r²SCAN+U+rVV10 is usually too narrow, so it needn't be nearer the real one than the gap without.", "r²SCAN+U+rVV10 can choose the wrong magnetic order, or give one to a crystal that really has none.", "With a U, an order of the d orbitals can distort a crystal far more than it really does."], "caution": "Some of these results are doubtful; see the notes after them.", "structure": {"cell": {"a": 8.128, "b": 14.177, "c": 6.817, "beta": 90.3}, "sites": [["Fr", "4e", 0, 0.3318, 0.25], ["Fe", "4a", 0, 0, 0], ["I", "4e", 0, 0.8366, 0.25], ["I", "8f", 0.2444, 0.0804, 0.2426]], "relaxed_in": "r²SCAN+U+rVV10 (U = 2.5 eV on Fe)", "starting_structure": "a guess, made by putting other elements into another crystal's structure, with its cell estimated from like compounds, by learned potentials and a fit to DFT's volumes"}, "values": {"neel_temperature_K": null}, "ground_state": {"method": "r²SCAN+U+rVV10", "program": "dft", "energy_above_hull_meV_per_atom": 0, "magnetic_order": "antiferromagnetic"}, "notes_on_the_results": {"notes": ["The fit is too poor for any of the figures below to be given as a value. Such a misfit comes from couplings of more than two spins, from orbitals that are filled differently in different orders, or from longer couplings than could be fitted.", "They are fitted to E = −Σ J e·e over pairs of unit vectors, so a positive J favours parallel spins. There are 4 couplings, out to 8.2 Å, which take in those of longer bonds. Of the couplings, 2 are too small to tell from none, and taken as none. The fit misses the energies by 0.80 meV per spin, where those energies span 12 meV per spin. The spins are Fe 4.0 μB, by the orders' net moments.", "The chief couplings in meV, each with the first atom's number of such neighbours and how their spins lie: Fe–Fe −4.82 (2 at 3.41 Å, opposed), −0.99 (2 at 8.13 Å, parallel).", "All of one atom's couplings add up to: Fe +7.66 meV. In such a sum each counts as positive where it favours this order. In the model, parallel spins lie 9.6 meV per spin above this order, with the structure held.", "Cooled in UppASD, the model ends in a spiral or canted state, 2.0 meV per spin below this order. That gain is 34.0% of the cooled state's energy. In that state the Fe–Fe pairs at 8.13 Å that are parallel in this order have a mean cosine of −1.00.", "In a classical Monte Carlo (UppASD) the cooled state orders at 15 K, against 45 K in mean field. That state isn't the collinear order that was calculated. In one direction its order has next to no stiffness, since its layers or chains are hardly coupled or since couplings cancel, and a lone layer or chain of such spins never quite orders. So the Monte Carlo's figure is only an estimate: the temperature at which the order spreads across the finite sample that was simulated, or across one of its layers. Whether and where the real crystal orders would depend on its anisotropy and on quantum fluctuations, which are left out. The Curie–Weiss temperature is −45 K for these classical spins.", "The remaining notes are on the crystal's structure and ground state.", "The crystal's relaxation began in space group P6_3/mmc with 10 atoms in the primitive cell, and didn't keep that symmetry.", "The ground state's band edges weren't searched for again with spin–orbit coupling, so its gap with that may be too wide."]}, "run_times": {"this_property": ["r²SCAN+U+rVV10 single point, 11 runs (spin-polarised): from 67 s (20 atoms, 18 k-points) to 15 min (40 atoms, 12 k-points) on 16 vCPUs, summing to 57 min.", "UppASD, classical Heisenberg Monte Carlo temperature scan with the model's ground state (4 spins and 8 couplings per cell, supercells of some thousands of spins): 1.9 min on 16 vCPUs (AMD EPYC).", "Together these used 16 vCPU-hours."]}}